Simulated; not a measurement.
{"formula": "Ca2ZnN2", "space_group": "I4/mmm", "property": "self-trapping of a carrier as a small polaron", "of": {"carrier": "hole"}, "method": {"name": "r²SCAN supercell at one k-point, searched from several distortions in PBEsol, with the carrier's self-interaction avoided by taking its energy from an orbital of the distorted, neutral cell and its forces from a run with a twentieth of it", "program": "VASP 6.6.1, with our DFT code for the permittivities", "known_error": "In 34 cases in oxides and halides, of which only three were free holes, it agreed with measurement on whether a carrier traps itself."}, "notes": ["A starting distortion around a single atom was calculated for N, and for no other element."], "values": {"trapping_energy_eV": 0.0}, "structure": {"cell": {"a": 3.571, "c": 12.503}, "sites": [["Ca", "4e", 0, 0, 0.3369], ["Zn", "2a", 0, 0, 0], ["N", "4e", 0, 0, 0.1456]], "relaxed_in": "r²SCAN", "starting_structure": "a measured one from the Crystallography Open Database"}, "ground_state": {"method": "r²SCAN", "program": "our DFT code", "energy_above_hull_meV_per_atom": 0, "magnetic_order": "none"}, "notes_on_the_results": {"notes": ["The supercell has 60 atoms, and its images lie 10.1 Å apart. In that cell, at one mean-value k-point, away from Γ, VASP relaxed one starting distortion with PBEsol, in which it never bound the hole, and then that one with r²SCAN. In r²SCAN, at that k-point, the undistorted cell's highest filled orbital is 83% on N, 10% on Zn and 7% on Ca, counting only what lies within spheres about the atoms.", "No self-trapped hole was found. From the likeliest starting structure it spread too far to count as localised in both functionals, even when the forces that it exerts on the atoms were artificially increased. So the trapping energy is given as 0. A large polaron, wider than the cell, isn't ruled out.", "The remaining notes are on the crystal's structure and ground state.", "At its size, the gap in r²SCAN is typically 20 to 40% too narrow, by our tests, and can be under half the real one."]}, "run_times": {"this_property": ["Our DFT code, r²SCAN single point (5 atoms, 147 k-points): 5 s on 4 vCPUs (AMD EPYC).", "Our DFT code, r²SCAN DFPT Γ-point phonons, permittivity and Born charges with their ground state (5 atoms, 288 k-points, further k-points of its own for the field's response): 30 s on 4 vCPUs (Intel Xeon 6975P-C).", "pydefect, finite-size charge corrections, 2 runs: 3 to 4 s each on 4 vCPUs (Intel Xeon)."]}}